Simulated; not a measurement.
{"formula": "Zr3PdCu2", "space_group": "P4/mmm", "property": "magnetic ground state among collinear orders", "method": {"name": "r²SCAN", "program": "dft", "known_error": "On metals with no moment on V to Ni or in an f shell in our tests, it told rightly whether a magnet has a net moment or is an antiferromagnet in 4 of 7, gave moments to 7 of 18 that have no magnetic order, and made weak magnets' moments several times too large. Its competing phases and elements may have used any of our builds. Put on one zero, their energies agreed within 0.13 meV per atom in nine of ten, but about one magnetic run in fifty ended in another state."}, "notes": ["The moments are spins alone, and a site's is that within a sphere whose radius is about 0.4 of its atom's shortest bond.", "A label such as Zr1 counts that element's sites, in the structure's order."], "caution": "Some of these results are doubtful; see the notes after them.", "values": {"magnetic_order": "antiferromagnetic", "kind_of_order_is_decided_in_this_method": true, "net_moment_μB_per_formula_unit": 0.0, "site_moments_μB": {"Zr1": [0.33, -0.33], "Zr2": [0.26, -0.26], "Cu": [0.07, -0.07]}, "list_of_orders": [{"order": "the ground state's order (spins opposed in none of the Zr1–Zr1 pairs at 3.32 Å and 1/5 of the Zr2–Zr2 pairs at 3.33 Å)", "energy_meV_per_magnetic_atom": -3.5}, {"order": "parallel spins (0.3 μB on only 1/3 of the Zr)", "energy_meV_per_magnetic_atom": 0}, {"order": "spins opposed in half of the Zr1–Zr1 pairs at 3.32 Å and 2/5 of the Zr2–Zr2 pairs at 3.33 Å (0.2 μB on only 1/3 of the Zr)", "energy_meV_per_magnetic_atom": 9.4}]}, "structure": {"cell": {"a": 3.298, "c": 9.785}, "sites": [["Zr", "1a", 0, 0, 0], ["Zr", "2g", 0, 0, 0.3261], ["Pd", "1d", 0.5, 0.5, 0.5], ["Cu", "2h", 0.5, 0.5, 0.1609]], "relaxed_in": "r²SCAN", "starting_structure": "a calculated one from the Alexandria database"}, "ground_state": {"method": "r²SCAN", "program": "dft", "energy_above_hull_meV_per_atom": 67}, "notes_on_the_results": {"notes": ["By their coarse meshes of k-points, the list's energies can be several meV off.", "Spins are parallel out to 3.30 Å, and opposed in all of the Zr2–Zr2 pairs at 3.40 Å and in none of the Zr1–Zr2 pairs at 4.59 Å. The spins form (001) layers 3.2 to 3.4 Å apart, three up and three down. DFT often gives a metal weak moments that the real one lacks, so this one's may not be real.", "This is the lowest state found from seven collinear starts. The list's distances and energies, per Zr, are from rougher runs with fewer k-points, on the structure relaxed from parallel spins. With the two compared states relaxed and with the full k-points, this state lies 4.7 meV per Zr below parallel spins. The list leaves out the state without moments, which lies at +14.3."]}}